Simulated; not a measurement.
{"step": "CHCHC* → CHC* + CH*", "face": "PtSi(011)", "about": "Part of a network of reactions for the thermal atomic layer deposition of PtSi on itself. The slab was cut from the crystal at rev-vdW-DF2's lattice (a = 5.657, b = 3.626, c = 5.967 Å), and is 8.2 Å thick, with its lowest 50% of atoms held and Si outermost. In rev-vdW-DF2 it had the lowest surface energy of 37 endings of 9 low-index faces that aren't polar, each in its smallest cell, at chemical potentials midway between those of the film's equilibria with its two neighbouring solids. In rev-vdW-DF2's tests of this slab with Cl, CO and an adatom, a finer k-mesh than the energies' moved an energy of adsorption by up to 0.02 eV (1.4%), and more held layers by 0.11 eV (9.7%), where the percentages are of those energies' mean size.", "method": "Plane-wave PAW DFT in our DFT code. rev-vdW-DF2 made the structures and vibrations, from starts that learned potentials proposed, and r²SCAN+rVV10, optB88-vdW and RPBE are single points on those structures. optB88-vdW is close kin to rev-vdW-DF2, so their agreement shows little, and RPBE has no dispersion, so it binds large fragments too weakly. A star marks what is adsorbed. Each fragment is alone in its cell on a clean face, where a film that grows is crowded and rough. Energies are electronic, with no zero-point energy unless they say so. The slab is Pt48Si48, with its lowest 48 atoms held, in a cell of 1.58 nm² by 25 Å, with a dipole correction. Its k-mesh is 2×2 shifted for structures and 2×2 shifted for energies, which are extrapolated from a Gaussian smearing of 0.2 eV. Each energy had a search for lower electronic states. rev-vdW-DF2's also tested for a magnet, and the other methods have spin only where it found one. Wavenumbers are with the slab held still, so by the reduced mass the stretch of a bond to one of its atoms is too low, by up to about half where that atom is much the lighter. Reactants and products are each at their lowest found, and apart, from runs that aren't among those timed here. Atoms count as bonded within 1.22 times the sum of their covalent radii plus 0.1 Å, and hollows of different stacking aren't told apart.", "search": "The learned potential PET-MAD began 18 scans and 40 guesses with the bonds half made, and refined the lowest, which it also tried at 24 other places. Another learned potential climbed from 32 copies of the lowest tops. DFT tried 3 of the lowest paths, and a lower one may exist. Moves between sites and conformers are taken to be faster than the step. One calculator jumped between all these structures, which is the likely cause of any warning on its trajectory's energy.", "known_errors": ["Against 15 barriers of small molecules on Ru, Rh, Ir and NiAl, derived from measurements (three are those of functionals that match molecular beams, one of them RPBE), the mean absolute error was 0.41 eV (46% of the mean size) in rev-vdW-DF2, 0.50 (55%) in r²SCAN+rVV10, 0.35 (39%) in optB88-vdW and 0.16 (18%) in RPBE. On average rev-vdW-DF2 put the 7 from the gas 0.56 eV (77%) too low, the 5 splittings on the surface 0.29 eV (31%) too low and the 3 recombinations 0.28 eV (22%) too high. In rev-vdW-DF2, 29 differences between them of over 0.2 eV (0.87 on average) were 58% off, and 86% had the right sign. So rev-vdW-DF2 missed our pass mark (0.2 eV and 25%, with differences under 50% off and 85% right in sign). RPBE met it. Trends between faces are barely tested. No measured case had a halogen, a precursor or a large ligand, or was on Mo or a silicide.", "A random 162 steps were searched again on PET-MAD alone, about three times as hard and from another seed. In rev-vdW-DF2 its top was over 0.1 eV lower (about 14% of a typical barrier) in 24, and that much higher in 11. Only 10 of the lower ones were converged saddles that lead to the products, and those were at most 0.5 eV lower.", "As a test of the program alone, VASP made r²SCAN+rVV10 single points on the same structures for 1099 steps of smaller fragments without spin. Its barriers differed from our DFT code's by a mean 0.004 eV (0.6% of their mean size), and by at most 0.03."], "outcome": "The top is a saddle that was converged on DFT's forces, with a negative curvature along its mode. DFT relaxations from its two sides gave the structures before and after it. Those could stop at 0.05 eV/Å, so either may be a shelf and no true minimum.", "top_above_the_reactants_eV": {"rev-vdW-DF2": 2.08, "r²SCAN+rVV10": 1.98, "optB88-vdW": 2.01, "RPBE": 1.97, "range": "0.11 eV, 5% of their mean size (0.10 eV without RPBE)"}, "reaction_energy_eV": {"rev-vdW-DF2": 0.74, "r²SCAN+rVV10": 0.56, "optB88-vdW": 0.62, "RPBE": 0.49, "range": "0.25 eV, 41% of their mean size (0.18 eV without RPBE)", "signs": "agree"}, "rates": {"about": "By transition-state theory, at kT/h over the highest in free energy of the top and the two sides, with no tunnelling, diffusion or count of equivalent paths. Where two fragments meet, a constant is per site, and is to be multiplied by both coverages. The adsorbate's atoms vibrate harmonically on a rigid slab, with imaginary modes and those under 50 cm⁻¹ raised to that, which understates the entropy of what is loosely bound.", "°C": [200, 300, 400], "forward": {"rev-vdW-DF2_zero_point_change_to_the_top_eV": -0.12, "rev-vdW-DF2_prefactor_over_the_top_at_300_°C_per_s": "6.3e+13", "log10_rate_constant_per_s": {"rev-vdW-DF2": [-7.2, -3.4, -0.8], "r²SCAN+rVV10": [-6.2, -2.6, 0.0], "optB88-vdW": [-6.5, -2.8, -0.2], "RPBE": [-6.0, -2.5, 0.1], "range": [1.2, 0.9, 0.9], "range_without_RPBE": [1.0, 0.8, 0.8]}}, "backward": {"rev-vdW-DF2_zero_point_change_to_the_top_eV": -0.05, "rev-vdW-DF2_prefactor_over_the_top_at_300_°C_per_s": "2.6e+12", "log10_rate_constant_per_s": {"rev-vdW-DF2": [-1.4, 1.0, 2.7], "r²SCAN+rVV10": [-2.3, 0.3, 2.1], "optB88-vdW": [-2.0, 0.5, 2.3], "RPBE": [-2.9, -0.2, 1.7], "range": [1.5, 1.2, 1.0], "range_without_RPBE": [0.9, 0.7, 0.6]}}}, "in_rev-vdW-DF2": {"apart": {"CHCHC*": "C to 2 Pt and 1 Si; C to 1 Si", "CH*": "C to 1 Pt and 2 Si", "CHC*": "C to 1 Si"}, "along_the_path": {"before": {"eV_against_the_top_on_the_structures_mesh": -1.53, "parting_C2–C4_Å": 1.45, "bonded": "C to 1 Pt and 1 Si (×2)"}, "top": {"eV_against_the_top_on_the_structures_mesh": 0.0, "parting_C2–C4_Å": 2.19, "bonded": "C to 1 Si; C to 1 Pt and 1 Si"}, "after": {"eV_against_the_top_on_the_structures_mesh": -1.1, "parting_C2–C4_Å": 4.39, "bonded": "C to 1 Si; C to 2 Pt and 1 Si"}}, "at_the_top": {"bonds_to_the_slab_Å": {"C1–Si(s)": [1.82], "C4–Si(s)": [1.81], "C4–Pt(s)": [2.19]}, "own_bonds_Å": {"C1–C2": 1.25, "C2–H3": 1.08, "C4–H5": 1.09}, "bader_charge_e": -1.63, "bader_charges_e": {"C1": -0.67, "C2": -0.22, "H3": 0.14, "C4": -0.97, "H5": 0.08}, "work_function_eV": {"clean": 5.07, "with_it": 4.89}, "d_band_centre_of_the_bonded_atoms_when_clean_eV": -3.52, "moment_of_the_cell_μB": 0.43, "largest_move_of_a_slab_atom_Å": 0.15, "wavenumbers_cm-1": "516i 99 145 246 284 347 532 602 655 690 760 804 1810 3059 3258", "structure_Å": "C1 0.00 0.00 1.71; C2 -0.70 -0.81 2.35; H3 -1.08 -1.24 3.26; C4 -1.76 -2.06 0.90; H5 -2.68 -2.17 1.49; Si(s) 0.46 0.20 -0.04; Pt(s) -1.55 -0.99 -1.00; Si(s) -0.60 -3.18 0.08"}}, "notes_on_the_results": {"doubts": ["CH* moves an atom of the slab by 0.8 Å, so it doesn't simply lie on the face as that was cut."]}, "run_times": ["a search for a fragment's poses with the learned potential PET-MAD (101 atoms): 607 s on 16 vCPUs (AMD EPYC).", "a search for a step's saddles with the learned potential PET-MAD (101 atoms): 1,389 s on 16 vCPUs (AMD EPYC).", "rev-vdW-DF2 search for a saddle and its ends in our DFT code, with the learned potential PET-MAD choosing the steps, 2 runs (101 atoms): 705 to 1,254 s each on 16 vCPUs (AMD EPYC, Intel Xeon).", "rev-vdW-DF2 relaxation of a slab in our DFT code (96 atoms): 43 s on 16 vCPUs (AMD EPYC).", "rev-vdW-DF2 single point on a slab in our DFT code, with a search for lower electronic states, 3 runs (96 to 101 atoms): 25 to 715 s each on 16 vCPUs (AMD EPYC).", "r²SCAN+rVV10 single point on a slab in our DFT code, with a search for lower electronic states, 2 runs (96 to 101 atoms): 137 to 1,049 s each on 16 vCPUs (AMD EPYC, Intel Xeon).", "optB88-vdW single point on a slab in our DFT code, with a search for lower electronic states, 2 runs (96 to 101 atoms): 42 to 323 s each on 16 vCPUs (AMD EPYC).", "RPBE single point on a slab in our DFT code, with a search for lower electronic states, 2 runs (96 to 101 atoms): 25 to 226 s each on 16 vCPUs (AMD EPYC).", "searches for saddles and their ends with a learned potential, and not DFT (101 atoms): 29 s on one shared H100.", "rev-vdW-DF2 force constants of an adsorbate by finite differences in our DFT code (101 atoms): 1,516 s on 16 vCPUs (Intel Xeon)."]}